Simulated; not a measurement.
{"film": "RuSi", "face": "CsCl-type RuSi(110)", "precursor": "RuCl4", "co_reactants": ["SiHCl3", "H2"], "about": "A calculated cycle of thermal atomic layer deposition (ALD), in growth on one face of the film itself, so it says nothing of nucleation on another material. Its values are calculated, and use a measurement only where they say so. The precursor and the process may never have been tried, and volatility wasn't calculated. * marks an adsorbed species, (g) a gas and (s) a solid. Formulas show which atoms are joined, and no multiple bonds.", "caveat": "In rev-vdW-DF2's tests of this slab with Cl, CO and an adatom, a finer k-mesh than the energies' moved an energy of adsorption by up to 0.03 eV (1.5%), a wider cell (where the site was the same) by 0.02 eV (1.1%), and more held layers by 0.04 eV (2.2%), where the percentages are of those energies' mean size. The film is taken to be this form of the crystal, though it may grow in another, or be amorphous.", "series": ["Thermal ALD on CsCl-type RuSi(110) with SiHCl3 and then H2, in which the metal's precursor changes", "Thermal ALD on CsCl-type RuSi(110) from RuCl4, in which the co-reactant changes", "Thermal ALD from RuCl4 and SiHCl3 and then H2, in which the film or its face changes"], "conditions": "RuCl4 at 10 Pa for 2 s, then SiHCl3 at 100 Pa for 10 s, then H2 at 100 Pa for 10 s, each followed by 5 s in vacuum. Single RuCl4 units are in equilibrium with larger molecules, which are taken to land as such units with no barrier.", "method": {"slab": "The slab was cut from the crystal at rev-vdW-DF2's lattice (a = 2.931 Å), and is 6.3 Å thick, with its lowest 50% of atoms held and Ru and Si outermost. In rev-vdW-DF2 it had the lowest surface energy of 8 endings of 5 low-index faces that aren't polar, each in its smallest cell, at chemical potentials midway between those of the film's equilibria with its two neighbouring solids.", "dft": "Plane-wave PAW DFT in our DFT code. Each adsorbed fragment and each step was calculated alone on a slab about 11 to 14 Å wide. Learned potentials proposed poses and paths, and rev-vdW-DF2 gave the structures and the adsorbates' harmonic vibrations. r²SCAN+rVV10, optB88-vdW and RPBE are single points on those. optB88-vdW is close kin to rev-vdW-DF2, so their agreement shows little. RPBE has no dispersion, and can leave a molecule unbound on those structures, which acts as a false barrier to its landing, so its kinetics means little for bulky precursors.", "network": "The steps were listed by rule: the loss of each ligand, the scissions of small fragments, chosen transfers of H and of ligands, and the ways to volatile products. A step outside that list may be faster. A metal complex or silane that any of our cycles doses is taken only in the pose in which it lands, even where a step makes it on the face. Some have a form that is lower by 0.2 to about 2 eV, so such a step can be far too slow.", "rates": "Harmonic transition-state theory, on the adsorbates' own modes less a saddle's lowest, with those under 50 cm⁻¹ raised to that, and ideal gases with their full entropy. There's no tunnelling, and equivalent paths count once. Diffusion and a molecule's landing in its adsorbed state are assumed to have no barrier. An atom joins or leaves a solid, with no barrier, as a bare adatom. On a flat face a lone one usually lies well above the solid, so the last ligand may leave more easily at a real step or island. A metal atom can also do so with one of the face's O, as at a kink, and in a further run with one halogen. Either can give etching, which may or may not be real. Where DFT's layers of a compound film's own elements, or of Al or Zn, gather into islands, atoms also pass straight between those and the solids, which can speed etching as well as growth, though a step's values are a lone adatom's. Other atoms first have to leave theirs.", "simulation": "Our own mean-field rate equations, with 15 sites a nm² and nothing fitted to measurements, ran from the clean face for up to 100 cycles. Residues can go on building up for thousands, so even a growth that isn't marked as still changing may later fall, or stop. By-products never return, one with a metal, Si or B but no C or H leaves no faster than its vapour pressure in that functional allows (where it isn't also a reactant, and the calculated solids and 100 Pa of O2 can make it up; RPBE's is often many powers of ten above the others', and can give false etching), and the face keeps its structure. In a cycle, residues stay on top and block the face, and a solid that their chemical potentials favour is only noted. The precursor was also run by itself, on the steps that all its cycles on this face share, and once more with its metal's carbides, nitrides, oxides and phosphides free to grow and one atomic layer of the film within reach. Any carbon of its own can also become graphite, with no barrier, in a third such run, and in no other. In those three its own O, and its N except on a nitride, are crowded as its other fragments are. No other solid has a surface of its own, so the model can miss the growth of an oxide that ends a real window. The cycles ended sooner only where they repeated exactly, or were very slow to integrate. Any others are marked as still changing if their deposit varied by over 5% plus 0.005 atoms a nm² in the last 30, unless they swing. A swing's mean can depend on the time steps. The metal and each calculated compound of the film's two elements can grow, with no barrier to nucleation or to mixing, though a bare metal atom reaches a compound only through its pure solid, and one atomic layer of the earlier film can react in each cycle, or in the whole of a reactant's run by itself. Many windows rest on that depth. Si or B that nothing takes up stays adsorbed, so its dose limits itself by assumption. Bare foreign adatoms that are under 1e-20 a site name no solid, unless the face also holds islands of them, or bare carbon chains. A gas whose solids weren't calculated is assumed to have another halide's vapour pressure: RuCl3 takes RuI3's. In rev-vdW-DF2 at 300 °C, 37 pairs of one metal's like chlorides, bromides and iodides, of which at least one was under 100 Pa, differed by a mean 0.8 powers of ten (6% of the free energy of vaporisation), and Mo's and Rh's fluorides by up to 4.", "crowding": "A fragment's binding weakens as in DFT's layers of it, or of one with the same two or more atoms other than H, and steeply beyond the densest, which a small cell can make too sharp for a large ligand. Any other, and NH3, is raised by the layer's spreading pressure times its van der Waals footprint, and if it's volatile by at most its binding. Any attraction in DFT's layers is left out, unless single atoms gather into islands. A gas with a calculated vapour pressure counts as volatile above 1e-4 Pa, a sharp switch that can itself start or stop the growth. Only this cycle's own layers lend their curves, so another cycle on this face may crowd the same fragment differently. A molecule that may lie on top of the layer takes almost no room, so one that evaporates slowly can pile up past a layer. A metal complex's saddle is raised as its reactants are, and any other by the mean of its two sides. There are no hydrogen bonds between unlike species, so NH3 and H2O are hindered too much. In 5678 of our rev-vdW-DF2 calculations of a fragment or a saddle in a layer of another, made after this rule was chosen, the mean rise was 0.52 eV, and 0.80 eV by this rule, whose mean error was 0.50 eV (77% of the rises' mean size). 40% of those layers were of O, CO, Cl or F, and 75% on pure metals. A full layer can jam, since a step's products need their whole size in it, which can give a false lack of growth. Growth can be very sensitive to those sizes: making one residue 7% smaller cut one cycle's a hundredfold, and giving fragments that differ only in H their own sizes, in place of one, moved some onsets by over 200 K, in several functionals alike. The model also assumes that H crowds only H, that bare metal atoms crowd only each other, that a co-reactant's own O, N, halogen, Si, B, Al or Zn species crowd only each other (but for O beside a halide or oxide precursor), and that all the rest crowd each other. In DFT's layers those groups do crowd each other. The assumption stands in for a real layer's defects and for reactions on top of it, so the groups' amounts can add up to more than a real face holds. One further run has a single group."}, "checks_against_measurements": ["This model missed our pass mark against published processes (70% of each outcome right, and temperatures within 50 K, better than guessing their median and 75% in order). So did an earlier version, whose cases guided its changes. It ran at its own doses, on flat faces, and is fitted to no case, but wasn't built blind to any. Growth counted, self-limited or not, at any temperature that the paper tried, unless one foreign solid stayed favoured. The figures are rev-vdW-DF2's. Its new cases are too few for a pass. Of 6 processes that grew the metal, it grew it in 3, but all of those are just old cases with one more dose. In 6 that grew an oxide or a nitride, it grew no metal, but nothing else either. For 7 precursors, its temperatures of decomposition were a mean 219 K from the published ones (42% of the absolute temperature; +162 K with its sign), or 120 K (23%; +40 K) if their carbon can become graphite, against 85 K for guessing their median. Many of the published ones are only upper bounds, and one is disputed. On the old cases, which are no test of the changes, it grew the metal in 19 of the 24 that did (RPBE in 4, and rev-vdW-DF2 in 2 if every adsorbate crowds every other), and wrongly in 3 of the 11 that didn't. It was off by 78 K (16%; +58 K) in 18 lowest reported temperatures of growth, against 47 K for guessing, and by 267 K (50%; +255 K) in 8 of decomposition, or 126 K (24%; +37 K) with graphite, against 86 K. Temperatures outside 50 to 650 °C count as those ends, and without graphite 9 of the 15 precursors didn't decompose below 650 °C. Most of the processes that grew the metal burn the ligands of Ru, Rh or Ir, and none confirms the model's growth from a chloride, or of a silicide or an aluminide.", "Against the tabulated enthalpies of 26 whole reactions of 12 precursors (halides, carbonyls and RuO₄), for each molecule of precursor, the mean absolute error was 1.57 eV (47% of the mean size) in rev-vdW-DF2, 1.59 (47%) in r²SCAN+rVV10, 1.94 (57%) in optB88-vdW and 1.76 (52%) in RPBE. Every one was too far uphill in every method, so the methods' spread doesn't show this error. VASP repeated three of them in all but RPBE, and was a further 0.05 to 0.36 eV uphill (2% to 13% of the error). In rev-vdW-DF2, 93 differences between them of over 0.3 eV (5.1 on average) were 15% off, and 95% had the right sign. So rev-vdW-DF2 missed our pass mark (0.5 eV and 15%). For 3 that burn two precursors' ligands, the mean absolute error was 5.53 eV (8.9% of the mean size) in rev-vdW-DF2, 4.46 (7.1%) in r²SCAN+rVV10, 5.67 (9.1%) in optB88-vdW and 4.88 (7.8%) in RPBE. So rev-vdW-DF2 missed our pass mark (the same).", "Against 15 barriers of small molecules on Ru, Rh, Ir and NiAl, derived from measurements (three are those of functionals that match molecular beams, one of them RPBE), the mean absolute error was 0.41 eV (46% of the mean size) in rev-vdW-DF2, 0.50 (55%) in r²SCAN+rVV10, 0.35 (39%) in optB88-vdW and 0.16 (18%) in RPBE. On average rev-vdW-DF2 put the 7 from the gas 0.56 eV (77%) too low, the 5 splittings on the surface 0.29 eV (31%) too low and the 3 recombinations 0.28 eV (22%) too high. In rev-vdW-DF2, 29 differences between them of over 0.2 eV (0.87 on average) were 58% off, and 86% had the right sign. So rev-vdW-DF2 missed our pass mark (0.2 eV and 25%, with differences under 50% off and 85% right in sign). RPBE met it. Trends between faces are barely tested. No measured case had a halogen, a precursor or a large ligand, or was on Mo or a silicide.", "Against 9 binding energies of H, O and small molecules on Ru, Rh and Ir, derived from measurements, the mean absolute error was 0.33 eV (29% of the mean size) in rev-vdW-DF2, 0.49 (43%) in r²SCAN+rVV10, 0.33 (29%) in optB88-vdW and 0.29 (25%) in RPBE. In rev-vdW-DF2, all of them were too strong. RPBE's error is mostly that of NH₃ and two alkanes, which it binds too weakly or not at all. In rev-vdW-DF2, 7 differences between them of over 0.2 eV (0.61 on average) were 25% off, and 100% had the right sign. So rev-vdW-DF2 missed our pass mark (0.2 eV and 25%, with differences under 50% off and 85% right in sign). Trends between faces are barely tested. No measured case had a halogen, a precursor or a large ligand, or was on Mo or a compound."], "this_network": {"fragments": 25, "steps": {"with a saddle": 30, "with an estimated top": 3, "dropped, since a fragment of theirs falls apart by itself": 1}, "layers": 7}, "how_steps_are_given": "Each functional's list is the reaction energy and the barrier (electronic, in eV), and log10 of the rate constant per second at 200, 300 and 400 °C. All are for the bare face, and count from reactants that lie apart, so crowding changes them. A rate is the constant times each reactant's coverage, and a landing's is for one site at its dose's pressure. The bonds and the prefactor are rev-vdW-DF2's, and the prefactor goes with the electronic barrier at 300 °C. The lists of fastest steps rank only scissions, chosen transfers and desorption, and not additions or most other reverse steps, which may be faster.", "cycle": {"simulation": "rev-vdW-DF2's at 225 °C", "outcome": "self-limited growth; a dose converts or removes nearly all of the main solid within reach, so the amounts may depend on that assumed depth", "its last cycle's balance for each Ru atom, to two figures, without traces but with side reactions, which an endless supply of gas can make huge": "0.98 RuCl4(g) + 3.9 SiHCl3(g) + 1.3 H2(g) → 0.29 Ru2Si3(s) + 0.42 RuSi(s) + 1.9 SiCl4(g) + 0.63 SiCl2(g) + 6.5 HCl(g)", "route": "One closed route along that cycle's net flows, for one unit of Ru2Si3. Others run beside it, so its net reaction needn't be the balance.", "net": {"reaction": "2 RuCl4(g) + 3 SiHCl3(g) + 7 H2(g) → Ru2Si3(s) + 17 HCl(g)", "electronic energy, and free energy at 200, 300 and 400 °C with each gas at 1 bar, in eV": {"rev-vdW-DF2": [-0.19, -3.38, -4.04, -4.7], "r²SCAN+rVV10": [0.22, -2.97, -3.64, -4.3], "optB88-vdW": [1.11, -2.08, -2.75, -3.41], "RPBE": [-0.01, -3.21, -3.87, -4.53]}, "agreement": "The functionals agree on the sign at 300 °C, where they differ by up to 1.29 eV, or 36% of its mean size.", "by_other_methods": {"about": "Enthalpy at 298 K, partly from measurement. The gases and the solid's free atoms are in each method, in Gaussians, with rev-vdW-DF2's vibrations. The atoms condense by their elements' measured enthalpies of sublimation (CRC Handbook, 2000), and a compound forms from its elements in rev-vdW-DF2. It has no spin–orbit coupling, whose lowering of a heavy atom would put deposition further downhill. No rate or simulation uses it. Against the tabulated enthalpies of 12 reductions of gaseous halides and oxides by H₂, the mean absolute error was 0.46 eV (20% of the mean size) in ωB97M-V, 0.55 (23%) in ωB97M(2) and 0.35 (15%) in CCSD(T). So ωB97M-V missed our pass mark (0.5 eV and 15%). On the 26 reactions by which the slabs' methods were checked, the mean absolute error was 0.72 eV (21% of the mean size) in ωB97M-V, 0.85 (25%) in ωB97M(2) and 0.32 (9.4%) in CCSD(T). On the 3 that burn ligands, the mean absolute error was 1.68 eV (2.7% of the mean size) in ωB97M-V, 1.68 (2.7%) in ωB97M(2) and 0.32 (2.1%) in CCSD(T) (on the 1 that gave a value). No scored case had Rh or Ir.", "enthalpy_at_25_°C_eV": {"CCSD(T)": -2.57, "ωB97M-V": -2.14, "ωB97M(2)": -1.66}}}, "doses": [{"dose": "RuCl4", "sum": "2 RuCl4(g) → 2 RuCl2* + 4 Cl*", "steps": [{"step": "RuCl4(g) → RuCl4*", "times": "2", "rev-vdW-DF2": [-4.35, 0.0, 3.7, 3.7, 3.6], "r²SCAN+rVV10": [-4.6, 0.0, 3.3, 3.7, 3.6], "optB88-vdW": [-4.27, 0.0, 3.7, 3.7, 3.6], "RPBE": [-2.34, 0.0, 3.7, 3.7, 3.6]}, {"step": "RuCl4* → RuCl3* + Cl*", "times": "2", "note": "In DFT further bonds parted beyond its top.", "rev-vdW-DF2": [0.02, 0.36, 9.5, 10.1, 10.6], "r²SCAN+rVV10": [0.07, 0.35, 9.6, 10.3, 10.7], "optB88-vdW": [0.02, 0.39, 9.2, 9.9, 10.4], "RPBE": [-0.29, 0.33, 9.8, 10.4, 10.8], "bonds_at_the_saddle": "Ru–Cl 2.83 Å", "log10_prefactor": 13.3}, {"step": "RuCl3* → RuCl2* + Cl*", "times": "2", "rev-vdW-DF2": [-0.17, 0.35, 9.5, 10.2, 10.6], "r²SCAN+rVV10": [-0.21, 0.35, 9.4, 10.1, 10.6], "optB88-vdW": [-0.13, 0.35, 9.5, 10.1, 10.6], "RPBE": [-0.06, 0.51, 7.8, 8.7, 9.4], "bonds_at_the_saddle": "Ru–Cl 3.47 Å", "log10_prefactor": 13.2}]}, {"dose": "SiHCl3", "sum": "2 RuCl2* + 3 SiHCl3(g) → 2 RuSi(s) + SiCl3* + 3 HCl(g) + 7 Cl*", "steps": [{"step": "SiHCl3(g) → SiHCl3*", "times": "3", "rev-vdW-DF2": [-0.39, 0.0, 4.8, 4.8, 4.6], "r²SCAN+rVV10": [-0.52, 0.0, 4.8, 4.8, 4.8], "optB88-vdW": [-0.43, 0.0, 4.8, 4.8, 4.8], "RPBE": [0.53, 0.53, -4.4, -3.2, -2.3]}, {"step": "SiHCl3* → SiCl3* + H*, with no saddle by assumption", "times": "3", "note": "Many starts of SiHCl3* fell apart as they relaxed on the learned potential PET-MAD, so the simulation lets it split and rejoin with no saddle, beside any path that has one. DFT didn't test that.", "reaction_energy_eV": {"rev-vdW-DF2": -1.3, "r²SCAN+rVV10": -1.28, "optB88-vdW": -1.22, "RPBE": -1.13}}, {"step": "SiCl3* → SiCl2* + Cl*", "times": "2", "rev-vdW-DF2": [0.38, 0.8, 4.7, 6.2, 7.2], "r²SCAN+rVV10": [0.47, 0.9, 3.7, 5.3, 6.5], "optB88-vdW": [0.44, 0.8, 4.7, 6.2, 7.3], "RPBE": [0.43, 0.81, 4.7, 6.2, 7.2], "bonds_at_the_saddle": "Si–Cl 4.38 Å", "log10_prefactor": 13.2}, {"step": "RuCl2* → RuCl* + Cl*", "times": "2", "rev-vdW-DF2": [0.56, 3.4, 5.1, 6.3], "r²SCAN+rVV10": [0.65, 0.88, 3.9, 5.5, 6.7], "optB88-vdW": [0.55, 0.89, 3.7, 5.4, 6.6], "RPBE": [0.38, 0.87, 4.0, 5.6, 6.7], "bonds_at_the_saddle": "Ru–Cl 3.66 Å", "log10_prefactor": 13.2}, {"step": "SiCl2* → SiCl* + Cl*", "times": "2", "rev-vdW-DF2": [0.42, 0.55, 6.7, 7.8, 8.5], "r²SCAN+rVV10": [0.42, 0.59, 6.4, 7.5, 8.2], "optB88-vdW": [0.49, 0.58, 6.4, 7.5, 8.2], "RPBE": [0.52, 0.65, 5.6, 6.9, 7.7], "bonds_at_the_saddle": "Si–Cl 2.58 Å", "log10_prefactor": 12.6}, {"step": "SiCl* → Cl* + Si*", "times": "2", "rev-vdW-DF2": [0.71, 0.82, 3.9, 5.4, 6.5], "r²SCAN+rVV10": [0.86, 0.99, 2.1, 4.0, 5.2], "optB88-vdW": [0.72, 0.79, 4.2, 5.7, 6.7], "RPBE": [1.0, 1.05, 1.4, 3.4, 4.7], "bonds_at_the_saddle": "Si–Cl 2.49 Å", "log10_prefactor": 12.6}, {"step": "RuCl* → Ru* + Cl*", "times": "2", "rev-vdW-DF2": [0.81, 0.86, 3.4, 5.0, 6.1], "r²SCAN+rVV10": [0.69, 0.73, 4.7, 6.1, 7.0], "optB88-vdW": [0.83, 0.86, 3.4, 5.0, 6.1], "RPBE": [0.95, 0.96, 2.3, 4.1, 5.4], "bonds_at_the_saddle": "Ru–Cl 4.24 Å", "log10_prefactor": 12.5}, {"step": "Cl* + H* → HCl*", "times": "3", "rev-vdW-DF2": [0.74, 0.8, 4.9, 6.3, 7.3], "r²SCAN+rVV10": [0.75, 0.88, 4.0, 5.6, 6.6], "optB88-vdW": [0.72, 0.8, 4.8, 6.2, 7.2], "RPBE": [0.59, 0.74, 5.5, 6.8, 7.7], "bonds_at_the_saddle": "Cl–H 1.51 Å", "log10_prefactor": 13.3}, {"step": "HCl* → HCl(g)", "times": "3", "rev-vdW-DF2": [0.25, 0.25, 11.9, 12.2, 12.4], "r²SCAN+rVV10": [0.33, 0.33, 11.1, 11.6, 11.9], "optB88-vdW": [0.25, 0.25, 11.9, 12.2, 12.4], "RPBE": [-0.18, 0.0, 13.0, 13.1, 13.1], "log10_prefactor": 14.5}, {"step": "Ru* → Ru(s)", "times": "2", "reaction_energy_eV": {"rev-vdW-DF2": -1.86, "r²SCAN+rVV10": -1.65, "optB88-vdW": -1.77, "RPBE": -1.63}}, {"step": "Ru(s) + Si* → RuSi(s)", "times": "2", "reaction_energy_eV": {"rev-vdW-DF2": -1.31, "r²SCAN+rVV10": -1.58, "optB88-vdW": -1.2, "RPBE": -1.47}}]}, {"dose": "H2", "sum": "2 RuSi(s) + SiCl3* + 7 H2(g) + 11 Cl* → Ru2Si3(s) + 14 HCl(g)", "steps": [{"step": "SiCl3* → SiCl2* + Cl*", "values": "as above"}, {"step": "SiCl2* → SiCl* + Cl*", "values": "as above"}, {"step": "H2(g) → H2*", "times": "7", "rev-vdW-DF2": [-0.35, 0.0, 5.8, 5.7, 5.7], "r²SCAN+rVV10": [-0.48, 0.0, 5.8, 5.7, 5.7], "optB88-vdW": [-0.26, 0.0, 5.8, 5.7, 5.7], "RPBE": [-0.13, 0.0, 4.9, 4.8, 4.8]}, {"step": "SiCl* → Cl* + Si*", "values": "as above"}, {"step": "2 RuSi(s) + Si* → Ru2Si3(s)", "reaction_energy_eV": {"rev-vdW-DF2": -0.74, "r²SCAN+rVV10": -0.75, "optB88-vdW": -0.87, "RPBE": -0.83}}, {"step": "H2* → 2 H*", "times": "7", "rev-vdW-DF2": [-0.1, 0.09, 12.7, 12.8, 12.8], "r²SCAN+rVV10": [-0.07, 0.09, 12.7, 12.8, 12.8], "optB88-vdW": [-0.12, 0.12, 12.4, 12.5, 12.6], "RPBE": [-0.05, 0.1, 12.6, 12.7, 12.8], "bonds_at_the_saddle": "H–H 1.32 Å", "log10_prefactor": 13.6}, {"step": "Cl* + H* → HCl*", "times": "14", "values": "as above"}, {"step": "HCl* → HCl(g)", "times": "14", "values": "as above"}]}]}, "competing_reactions": {"fastest_steps_of_each_reactant_and_ligand": {"RuCl4*": [{"step": "RuCl4* → RuCl3* + Cl*", "values": "as above"}, {"step": "RuCl4* + Si* → RuCl3* + SiCl*", "rev-vdW-DF2": [-0.69, 0.48, 7.5, 8.3, 9.0], "r²SCAN+rVV10": [-0.79, 0.46, 7.7, 8.5, 9.1], "optB88-vdW": [-0.7, 0.45, 7.8, 8.7, 9.2], "RPBE": [-1.29, 0.43, 8.0, 8.8, 9.4], "bonds_at_the_saddle": "Ru–Cl 2.41 Å, Cl–Si 2.29 Å", "log10_prefactor": 12.6}, {"step": "RuCl4* + H* → RuCl3* + HCl*", "note": "Its top isn't a converged saddle, but is held where a learned potential's was.", "rev-vdW-DF2": [0.75, 1.08, 2.3, 4.3, 5.8], "r²SCAN+rVV10": [0.82, 1.17, 1.3, 3.5, 5.0], "optB88-vdW": [0.74, 1.04, 2.7, 4.6, 6.0], "RPBE": [0.3, 0.76, 5.6, 7.1, 8.1], "log10_prefactor": 13.8}, {"step": "RuCl4* → RuCl4(g)", "rev-vdW-DF2": [4.35, 4.35, -27.2, -19.4, -13.9], "r²SCAN+rVV10": [4.6, 4.6, -29.9, -21.6, -15.8], "optB88-vdW": [4.27, 4.27, -26.4, -18.6, -13.2], "RPBE": [2.34, 2.34, -5.8, -1.7, 1.2], "log10_prefactor": 18.9}], "SiHCl3*": [{"step": "SiHCl3* → SiHCl3(g)", "rev-vdW-DF2": [0.39, 0.39, 12.4, 13.0, 13.1], "r²SCAN+rVV10": [0.52, 0.52, 11.0, 11.8, 12.3], "optB88-vdW": [0.43, 0.43, 12.1, 12.7, 13.0], "RPBE": [-0.53, 0.0, 13.0, 13.1, 13.1], "log10_prefactor": 16.4}, {"step": "SiHCl3* → SiCl3* + H*", "note": "Its top isn't a converged saddle, but is held where a learned potential's was.", "rev-vdW-DF2": [-1.3, 0.03, 11.9, 11.9, 12.0], "r²SCAN+rVV10": [-1.28, 0.07, 11.5, 11.6, 11.7], "optB88-vdW": [-1.22, 0.0, 12.2, 12.2, 12.2], "RPBE": [-1.13, 0.0, 13.0, 13.1, 13.1], "log10_prefactor": 12.2}, {"step": "SiHCl3* → SiHCl2* + Cl*", "note": "Its top is the highest of several saddles.", "rev-vdW-DF2": [-1.06, 0.62, 5.7, 6.9, 7.7], "r²SCAN+rVV10": [-1.02, 0.69, 5.0, 6.3, 7.2], "optB88-vdW": [-0.92, 0.66, 5.3, 6.5, 7.4], "RPBE": [-0.87, 0.96, 2.1, 3.9, 5.1], "bonds_at_the_saddle": "Cl–Si 2.15 Å", "log10_prefactor": 12.3}], "H2*": [{"step": "H2* → 2 H*", "values": "as above"}, {"step": "H2* → H2(g)", "rev-vdW-DF2": [0.35, 0.35, 11.5, 12.1, 12.4], "r²SCAN+rVV10": [0.48, 0.48, 10.1, 10.9, 11.4], "optB88-vdW": [0.26, 0.26, 12.5, 12.8, 13.1], "RPBE": [0.13, 0.13, 13.0, 13.1, 13.1], "log10_prefactor": 15.1}, {"step": "H2* + Cl* → HCl* + H*", "rev-vdW-DF2": [0.63, 0.76, 5.2, 6.4, 7.3], "r²SCAN+rVV10": [0.67, 0.84, 4.4, 5.8, 6.8], "optB88-vdW": [0.6, 0.74, 5.4, 6.6, 7.5], "RPBE": [0.54, 0.72, 5.7, 6.8, 7.7], "bonds_at_the_saddle": "H–H 1.17 Å, H–Cl 1.51 Å", "log10_prefactor": 13.1}]}, "the_precursor_alone": {"about": "One dose and purge of the precursor on the clean face at 400 °C, in rev-vdW-DF2's simulation.", "gases_given_off_less_taken_up_per_nm2": {"Cl2(g)": 44, "RuCl4(g)": -32, "SiCl4(g)": 7.5, "RuCl3(g)": 0.031}, "left_on_each_nm2": {"Cl*": 8.2}, "doubt": "For its gases to leave at 400 °C, the model's crowding has to weaken their binding: Cl2's by at least 1.1 eV. On a real face they may stay, or react in another way.", "one_of_its_routes": "RuCl4(g) → Ru(s) + 2 Cl2(g)", "steps": [{"step": "RuCl4(g) → RuCl4*", "values": "as above"}, {"step": "RuCl4* → RuCl3* + Cl*", "values": "as above"}, {"step": "RuCl3* → RuCl2* + Cl*", "values": "as above"}, {"step": "RuCl2* → RuCl* + Cl*", "values": "as above"}, {"step": "RuCl* → Ru* + Cl*", "values": "as above"}, {"step": "2 Cl* → Cl2(g)", "times": "2", "note": "No minimum was found for Cl2*, whose pieces stand for it.", "rev-vdW-DF2": [3.25, 3.25, -19.3, -13.4, -9.3], "r²SCAN+rVV10": [3.52, 3.52, -22.2, -15.8, -11.3], "optB88-vdW": [3.24, 3.24, -19.2, -13.3, -9.2], "RPBE": [2.45, 2.45, -10.7, -6.3, -3.2], "log10_prefactor": 15.2}, {"step": "Ru* → Ru(s)", "values": "as above"}]}, "by_thermodynamics": {"about": "Each reactant's most favourable overall reaction by itself or with the film, whatever its rate, among the calculated solids and this network's gases, by rev-vdW-DF2's free energy at 300 °C.", "RuCl4": {"reaction": "RuSi(s) + RuCl4(g) → 2 Ru(s) + SiCl4(g)", "electronic energy, and free energy at 200, 300 and 400 °C with each gas at 1 bar, in eV": {"rev-vdW-DF2": [-3.69, -3.5, -3.47, -3.43], "r²SCAN+rVV10": [-3.68, -3.49, -3.46, -3.42], "optB88-vdW": [-3.74, -3.56, -3.53, -3.49], "RPBE": [-3.27, -3.08, -3.05, -3.01]}, "agreement": "The functionals agree on the sign at 300 °C, where they differ by up to 0.48 eV, or 14% of its mean size."}, "SiHCl3": {"reaction": "1/2 RuSi(s) + SiHCl3(g) → 1/4 Ru2Si3(s) + 3/4 SiCl4(g) + 1/2 H2(g)", "electronic energy, and free energy at 200, 300 and 400 °C with each gas at 1 bar, in eV": {"rev-vdW-DF2": [-0.15, -0.22, -0.23, -0.24], "r²SCAN+rVV10": [-0.12, -0.19, -0.2, -0.21], "optB88-vdW": [-0.15, -0.21, -0.22, -0.23], "RPBE": [-0.06, -0.13, -0.13, -0.14]}, "agreement": "The functionals agree on the sign at 300 °C, where they differ by up to 0.10 eV, or 51% of its mean size."}, "H2": "none"}, "decomposition_in_the_gas": {"method": "Single points in Gaussian bases in our DFT code, on PBE0-D3(BJ) structures, for the single steps that a search with the learned potential OrbMol-v2 found likeliest. Saddles have transition-state theory's rates, and bonds that break without one a ceiling, from rejoining at every collision. The rates are for 10 Pa of the vapour in 100 Pa of N2, and are forward ones alone, so less is lost where the products rejoin. Surfaces, chains and routes of several steps aren't counted, and can be far faster. Against 5 measured rates of silanes' and aluminium alkyls' eliminations at high pressure, the rates were off by a mean factor of 18.1 in ωB97M-V, 19.8 in PBE0-D3(BJ) and 86.0 in r²SCAN-D4. As free-energy barriers, in ωB97M-V, 8 differences between them of over 0.2 eV (0.68 on average) were 29% off, and 100% had the right sign. So ωB97M-V missed our pass mark (tenfold, with differences under 50% off and 85% right in sign). No transition metal's rate was checked, nor the slowing at low pressure. These rates aren't in the simulation.", "RuCl4": {"fastest_at_400_°C": "RuCl4 → RuCl3 + Cl", "doubts": ["Some of these results are doubtful; see the notes after them."], "log10 of a ceiling on the calculated channels' forward rate per second at 200, 300 and 400 °C": {"ωB97M-V": [-10.2, -6.2, -3.5], "PBE0-D3(BJ)": [-10.6, -6.5, -3.8], "r²SCAN-D4": [-12.3, -7.9, -4.9], "ωB97M(2)": [-12.5, -8.1, -5.0], "CCSD(T)": [-9.8, -5.9, -3.2]}, "notes_on_the_results": {"doubts": ["The fastest channel, RuCl4 → RuCl3 + Cl, needs a change of spin, so its real rate may be lower by many powers of ten."]}}, "SiHCl3": {"fastest_at_400_°C": "SiHCl3 → SiCl2 + HCl", "log10 of the calculated channels' forward rate per second at 200, 300 and 400 °C": {"ωB97M-V": [-18.0, -12.5, -8.6], "PBE0-D3(BJ)": [-16.2, -11.0, -7.4], "r²SCAN-D4": [-15.6, -10.5, -7.0], "ωB97M(2)": [-18.8, -13.1, -9.2], "CCSD(T)": [-18.4, -12.8, -8.9]}}, "H2": {"fastest_at_400_°C": "H2 → 2 H", "log10 of a ceiling on the calculated channels' forward rate per second at 200, 300 and 400 °C": {"ωB97M-V": [-39.8, -31.6, -25.8], "PBE0-D3(BJ)": [-38.0, -30.1, -24.5], "r²SCAN-D4": [-39.4, -31.3, -25.6], "ωB97M(2)": [-39.8, -31.6, -25.8], "CCSD(T)": [-40.2, -31.9, -26.1]}}}}, "simulated_growth": {"about": "Simulated every 25 °C. Growth is the metal's atoms a nm² in the last cycle, and counts from 0.15. It's unlimited, as in chemical vapour deposition, if it's over 30 or if a dose of the precursor by itself still deposits over a quarter as much after 200 to 1,900 s of it, on the shared steps, which lack any traps or routes that this cycle's add. That deposit may then still be changing, by tenfold or more. What one reactant deposits otherwise is named at about that share, and etching is a net loss of the metal. Such rates assume an endless supply of gas. Self-limited growth needn't be saturated, since the cycle may clear the residues that stop a reactant by itself. A window is where growth is self-limited, the metal's share of the deposit is within 9 at.% of the film's, the precursor doesn't go on depositing with its residues, and no foreign solid is named. One is named only if it's favoured at the end of every dose (in unlimited growth, of the precursor's), among the elements and the incomplete set of compounds, nearly all binary, that were calculated. The face also has to hold over one atom a nm² of each of its foreign elements, even if only in whole ligands, so a solid may be favoured within a window too. Of several, the one that gains most for each of its atoms is named, though another may be more stable. All four functionals put every checked deposition from a halide, a carbonyl or RuO4 too far uphill, by about half of its enthalpy's mean size, so a lack of growth, or etching, may be false even where they agree.", "doubt": "At 225 to 350 °C in rev-vdW-DF2; 250 to 275 °C in r²SCAN+rVV10; 150 to 225, 275 to 350 and 450 to 650 °C in optB88-vdW the deposit's ratio of Si to Ru is over an eighth off 1, so some or all of it is another silicide or the metal, though it counts as RuSi. Any metal from the precursor by itself grows at this compound face's rates, though it would soon cover the face, so such growth may be false. RuCl3 (which is assumed to be as volatile as RuI3) leaves as fast as its vapour pressure in the model allows at 400 to 600 °C in rev-vdW-DF2; 375 to 600 °C in r²SCAN+rVV10; 425 to 625 °C in optB88-vdW. That rate is an upper bound, and the pressure can be several powers of ten off, so any etching, onset or end of growth there is unsure. Each functional takes free RuCl4 at its own lowest spin, with 0 unpaired electrons in rev-vdW-DF2, but 4 in r²SCAN+rVV10. On the face they all began from rev-vdW-DF2's spin, so one that favours another may bind it too weakly, by up to several tenths of an eV. In rev-vdW-DF2 at 225 °C more of the metal goes into Ru2Si3 than into RuSi. It counts as the film because the whole deposit is within 9 at.% of its composition. In rev-vdW-DF2 at 225 to 400 °C a dose converts or removes nearly all of the main solid in the one layer within reach, so with a deeper reach it might go on.", "rev-vdW-DF2": {"°C": [100, 150, 200, 250, 300, 350, 400], "Ru in a cycle": [0.84, 2.7, 2.9, 4.2, 6.5, 12, 32], "Si in a cycle": [0.4, 2.7, 2.9, 5.8, 8.1, 14, 34], "Ru from the precursor alone": [0, 0, 0.015, 0.05, 0.98, 4.9, 25], "at_50_°C_where_the_cycles_give_no_growth": {"left_on_each_nm2": {"SiCl3*": 3.3, "RuCl2*": 2.5, "RuCl3*": 0.9}, "most_limiting_step": "RuCl2* → RuCl* + Cl*, in the dose and purge of RuCl4. Its barrier on the bare face is 0.93 eV. Made ten times faster both ways, it raises the growth a few cycles later from 0.13 to 0.37, the most of 6 tried that pile up no residue. Over the last 20 of 200 more cycles the mean growth is 0.37 with that haste, and 0.13 without."}}, "r²SCAN+rVV10": {"outcomes": {"50 °C": "no growth of RuSi", "75 to 150 °C": "self-limited growth, off the film's composition", "275 °C": "self-limited growth; a dose converts or removes nearly all of the main solid within reach, so the amounts may depend on that assumed depth", "300 to 325 °C": "self-limited growth, off the film's composition; a dose converts or removes nearly all of the main solid within reach, so the amounts may depend on that assumed depth", "350 to 475 °C": "unlimited growth, off the film's composition; a dose converts or removes nearly all of the main solid within reach, so the amounts may depend on that assumed depth", "500 to 650 °C": "unlimited growth"}, "°C": [100, 150, 200, 250, 300, 350, 400], "Ru in a cycle": [0.89, 2.5, 2.9, 3.5, 5.9, 7.8, 17], "Si in a cycle": [0, 0.79, 3.0, 4.2, 8.9, 12, 26], "Ru from the precursor alone": [0, 0, 0, 0.03, 0.4, 2.0, 6.1], "at_50_°C_where_the_cycles_give_no_growth": {"left_on_each_nm2": {"SiCl3*": 3.3, "RuCl3*": 3.3}, "most_limiting_step": "Cl* + H* → HCl*, in the dose and purge of H2. Its barrier on the bare face is 0.88 eV. Made ten times faster both ways, it raises the growth a few cycles later from 0.0053 to 0.26, the most of 9 tried that pile up no residue. Over the last 20 of 200 more cycles the mean growth is 0.26 with that haste, and 0.0053 without."}}, "optB88-vdW": {"outcomes": {"50 °C": "no growth of RuSi", "75 to 125 °C": "self-limited growth, off the film's composition", "250 to 325 °C": "self-limited growth; a dose converts or removes nearly all of the main solid within reach, so the amounts may depend on that assumed depth", "350 to 425 °C": "unlimited growth; a dose converts or removes nearly all of the main solid within reach, so the amounts may depend on that assumed depth", "450 to 650 °C": "unlimited growth"}, "°C": [100, 150, 200, 250, 300, 350, 400], "Ru in a cycle": [0.88, 2.4, 2.9, 4.3, 8.5, 12, 25], "Si in a cycle": [0.01, 1.7, 2.2, 4.8, 10, 13, 26], "Ru from the precursor alone": [0, 0.014, 0.0058, 0.068, 1.1, 3.7, 17], "at_50_°C_where_the_cycles_give_no_growth": {"left_on_each_nm2": {"SiCl3*": 3.3, "RuCl3*": 3.2, "RuCl2*": 0.14}, "most_limiting_step": "Cl* + H* → HCl*, in the dose and purge of H2. Its barrier on the bare face is 0.80 eV. Made ten times faster both ways, it raises the growth a few cycles later from 0.017 to 0.41, the most of 10 tried that pile up no residue. Over the last 20 of 200 more cycles the mean growth is 0.41 with that haste, and 0.017 without."}}, "RPBE": {"outcomes": {"50 to 75 °C": "no growth of RuSi", "100 to 175 °C": "self-limited growth, off the film's composition", "200 to 300 °C": "no growth of RuSi", "325 to 375 °C": "self-limited growth, off the film's composition", "400 to 650 °C": "unlimited growth, off the film's composition"}, "°C": [100, 150, 200, 250, 300, 350, 400], "Ru in a cycle": [0.56, 1.8, 0, 0.0067, 0.096, 0.5, 1.4], "Si in a cycle": [0, 0, -0.075, 0, 0, 0, 0], "Ru from the precursor alone": [0, 0, 0, 0, 0, 0.012, 0.37], "where_the_film_loses_almost_only_Si,_which_can't_last": "200 °C", "at_75_°C_where_the_cycles_give_no_growth": {"left_on_each_nm2": {"RuCl2*": 3.2, "Cl*": 0.14, "RuCl*": 0.07}, "most_limiting_step": "RuCl* → Ru* + Cl*, in the dose and purge of H2. Its barrier on the bare face is 0.96 eV. Made ten times faster both ways, it raises the growth a few cycles later from 0.043 to 0.23, the most of 7 tried that pile up no residue. Over the last 20 of 200 more cycles the mean growth is 0.23 with that haste, and 0.043 without. It makes a bare adatom, which real growth may not need."}}, "rev-vdW-DF2, if every adsorbate crowds every other": {"50 to 100 °C": "no growth of RuSi", "125 to 225 °C": "self-limited growth, off the film's composition", "300 to 325 °C": "unlimited growth; a dose converts or removes nearly all of the main solid within reach, so the amounts may depend on that assumed depth", "350 to 550 °C": "unlimited growth", "575 to 650 °C": "unlimited growth, off the film's composition"}, "rev-vdW-DF2, if a metal atom can join or leave the film with one halogen, as at a kink": {"50 to 100 °C": "self-limited growth, off the film's composition", "200 °C": "unlimited growth", "225 to 325 °C": "unlimited growth; a dose converts or removes nearly all of the main solid within reach, so the amounts may depend on that assumed depth", "350 to 425 °C": "unlimited growth", "450 to 650 °C": "unlimited growth, off the film's composition"}}, "one_simulated_cycle": {"about": "Cycle 8 of rev-vdW-DF2's simulation at 225 °C, on each nm². Only the largest amounts are given.", "doses": [{"dose": "RuCl4", "gases_given_off_less_taken_up": {"RuCl4(g)": -3.8, "SiCl4(g)": 0.12, "[RuCl4]2(g)": -0.029}, "left_after_its_purge": {"Cl*": 2.8, "SiCl3*": 2.7, "RuCl2*": 1.6, "RuCl3*": 0.22}, "change_in_solids": {"Ru2Si3(s)": -1.9, "Ru(s)": 1.7, "Ru4Si3(s)": 1.0, "RuSi(s)": -0.31, "Ru5Si3(s)": 0.044}}, {"dose": "SiHCl3", "gases_given_off_less_taken_up": {"SiHCl3(g)": -15, "HCl(g)": 8.9, "SiCl4(g)": 7.3, "H2(g)": 2.9, "SiCl2(g)": 2.4}, "left_after_its_purge": {"Cl*": 6.0, "SiCl3*": 3.3, "RuCl2*": 0.089}, "change_in_solids": {"RuSi(s)": 7.2, "Ru(s)": -1.7, "Ru4Si3(s)": -0.87, "Ru5Si3(s)": -0.033, "Ru2Si(s)": -0.021}}, {"dose": "H2", "gases_given_off_less_taken_up": {"HCl(g)": 16, "H2(g)": -8.1}, "left_after_its_purge": {}, "change_in_solids": {"RuSi(s)": -5.2, "Ru2Si3(s)": 3.0, "Ru4Si3(s)": -0.15, "Ru(s)": -0.026}}]}, "simulated_window_up_to_400_°C": {"rev-vdW-DF2": "125 to 325 °C", "r²SCAN+rVV10": "175 to 275 °C", "optB88-vdW": "150 to 325 °C", "RPBE": "none", "agreement": "The functionals disagree on whether there is one.", "rev-vdW-DF2, if every adsorbate crowds every other": "250 to 275 °C", "rev-vdW-DF2, if a metal atom can join or leave the film with one halogen, as at a kink": "125 to 175 °C", "self-limited growth, without the window's other conditions": {"rev-vdW-DF2": "75 to 325 °C", "r²SCAN+rVV10": "75 to 325 °C", "optB88-vdW": "75 to 325 °C", "RPBE": "100 to 175 and 325 to 375 °C"}}}